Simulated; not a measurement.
{"formula": "Mg2ZnAl", "space_group": "Pmmm", "property": "relaxed structure and formation energy", "method": {"name": "r²SCAN", "program": "dft", "known_error": "On alloys and other crystals with few anions or none in our tests, it missed measured formation enthalpies by 0.05 eV per atom and volumes by 1.5% on average. Its competing phases and elements may have used any of our builds. Put on one zero, their energies agreed within 0.13 meV per atom in nine of ten, but about one magnetic run in fifty ended in another state."}, "notes": ["A learned potential took the relaxation's first steps, and DFT finished it. No distortion of lower symmetry was looked for, except any that an order of spins or orbitals brings, so the crystal may be unstable against one.", "The hull is built from a list of measured and predicted phases of these elements, in the same method. Most of those were relaxed by a learned potential and then loosely by DFT, which in a few left the potential's cell as it was.", "The states at the Fermi level are averaged over about 0.1 eV.", "The formation energy is relative to hcp Mg, hcp Zn and fcc Al."], "caution": "Some of these results are doubtful; see the notes after them.", "structure": {"cell": {"a": 2.983, "b": 4.128, "c": 5.91}, "sites": [["Mg", "2q", 0, 0, 0.246], ["Zn", "1f", 0.5, 0.5, 0], ["Al", "1h", 0.5, 0.5, 0.5]], "relaxed_in": "r²SCAN", "before_relaxation": {"source": "a calculated one from the Alexandria database", "space_group": "P2/m", "cell": {"a": 3.056, "b": 4.094, "c": 6.003, "beta": 90.82}, "sites": [["Mg", "2m", 0.4952, 0, 0.2456], ["Zn", "1b", 0, 0.5, 0], ["Al", "1f", 0, 0.5, 0.5]]}}, "values": {"formation_energy_eV_per_atom": -0.009, "energy_above_hull_meV_per_atom": 66, "cohesive_energy_eV_per_atom": 2.13, "band_gap_eV": 0.0, "states_at_fermi_level_per_eV_per_atom": 0.33, "unenhanced_sommerfeld_coefficient_mJ_per_K2_per_mol_of_atoms": 0.77, "density_g_per_cm3": 3.22, "volume_Å3_per_atom": 18.19, "magnetic_order": "none", "dimensions_of_bonding": 3, "is_polar": false, "nearest_neighbours_Å": {"Mg–Mg": 2.91, "Mg–Zn": 2.93, "Zn–Al": 2.95}, "neighbours": {"Mg": "4 Mg (1 at 2.91, 2 at 2.98 and 1 at 3.00 Å), 4 Zn at 2.93 Å and 4 Al at 2.96 Å [cuboctahedron]", "Zn": "8 Mg at 2.93 Å, 2 Al at 2.95 Å and 2 Zn at 2.98 Å [cuboctahedron]", "Al": "2 Zn at 2.95 Å, 8 Mg at 2.96 Å and 2 Al at 2.98 Å [cuboctahedron]"}, "lowest_mixture_of_other_formulas": [{"formula": "Mg3Zn2Al", "space_group": "Fd-3m", "share_of_atoms": 0.75, "formation_energy_eV_per_atom": -0.094, "structure_is_by_analogy": true}, {"formula": "Mg3Al2", "space_group": "P4_132", "share_of_atoms": 0.156, "formation_energy_eV_per_atom": -0.018, "structure_is_from": "OQMD"}, {"formula": "MgAl2", "space_group": "P6_3/mmc", "share_of_atoms": 0.094, "formation_energy_eV_per_atom": -0.012, "structure_is_from": "the Materials Project"}], "energy_above_that_mixture_meV_per_atom": 66}, "notes_on_the_results": {"notes": ["The crystal's relaxation began in space group P2/m with 4 atoms in the primitive cell, and ended within 0.03 Å of the higher symmetry of space group Pmmm.", "Another structure of this formula, one from Alexandria in space group Pm, lies 20 meV per atom below the crystal. That structure has a formation energy of −0.030 eV per atom and 18.6 Å³ per atom, and is listed with 4 atoms in its primitive cell. On its own mesh of k-points, that structure's gap is zero in r²SCAN.", "No lower state came from starting with parallel or opposed spins."]}, "run_times": {"relaxation_and_ground_state": ["The learned potential PET-MAD, first guess at the structure, which DFT may not use (4 atoms): 10 s on 4 vCPUs (AMD EPYC).", "r²SCAN single point, 10 runs: from 4 s (4 atoms, 420 k-points, light settings) to 14 s (8 atoms, 216 k-points, spin-polarised, light settings) on 4 vCPUs (Intel Xeon), summing to 88 s.", "r²SCAN relaxation (4 atoms, 500 k-points, 9 steps): 16 s on 4 vCPUs (Intel Xeon).", "r²SCAN relaxation (4 atoms, 2,816 k-points, 5 steps): 13 s on 16 vCPUs (Intel Xeon).", "r²SCAN single point with band energies (4 atoms, 600 k-points, bands at 485 k-points): 14 s on 4 vCPUs (Intel Xeon).", "Together these used 12 vCPU-minutes."]}}